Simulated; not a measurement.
{"formula": "La3Pd", "space_group": "Cmcm", "property": "relaxed structure and formation energy", "method": {"name": "r²SCAN", "program": "dft", "known_error": "On alloys and other crystals with few anions or none in our tests, it missed measured formation enthalpies by 0.05 eV per atom and volumes by 1.5% on average. Its competing phases and elements may have used any of our builds. Put on one zero, their energies agreed within 0.13 meV per atom in nine of ten, but about one magnetic run in fifty ended in another state."}, "notes": ["A learned potential took the relaxation's first steps, and DFT finished it. No distortion of lower symmetry was looked for, except any that an order of spins or orbitals brings, so the crystal may be unstable against one.", "The hull is built from a list of measured and predicted phases of these elements, in the same method. Most of those were relaxed by a learned potential and then loosely by DFT, which in a few left the potential's cell as it was.", "In our tests the cohesive energies of 22 transition metals missed by 0.4 eV per atom on average, and a compound carries its elements' errors in proportion.", "The states at the Fermi level are averaged over about 0.1 eV.", "A label such as La1 counts that element's sites, in the structure's order."], "caution": "Some of these results are doubtful; see the notes after them.", "structure": {"cell": {"a": 3.966, "b": 12.531, "c": 10.291}, "sites": [["La", "4c", 0, 0.08, 0.25], ["La", "8f", 0, 0.3617, 0.061], ["Pd", "4c", 0, 0.7734, 0.25]], "relaxed_in": "r²SCAN", "before_relaxation": {"source": "a calculated one from the Alexandria database", "space_group": "Cmcm", "cell": {"a": 3.94, "b": 12.39, "c": 10.265}, "sites": [["La", "4c", 0, 0.0787, 0.25], ["La", "8f", 0, 0.3636, 0.0567], ["Pd", "4c", 0, 0.7745, 0.25]]}}, "values": {"formation_energy_eV_per_atom": -0.422, "energy_above_hull_meV_per_atom": 23, "cohesive_energy_eV_per_atom": 4.4, "band_gap_eV": 0.0, "states_at_fermi_level_per_eV_per_atom": 1.24, "unenhanced_sommerfeld_coefficient_mJ_per_K2_per_mol_of_atoms": 2.93, "density_g_per_cm3": 6.79, "volume_Å3_per_atom": 31.97, "magnetic_order": "ferrimagnetic", "kind_of_order_is_decided_in_this_method": true, "net_moment_μB_per_formula_unit": 0.1, "dimensions_of_bonding": 3, "is_polar": false, "nearest_neighbours_Å": {"La–Pd": 2.99}, "neighbours": {"La1": "3 Pd (2 at 3.13 and 1 at 3.84 Å, the nearest two 79° apart) and 12 La at 3.84 to 4.03 Å", "La2": "3 Pd (2 at 2.99 and 1 at 3.62 Å, the nearest two 83° apart) and 11 La at 3.65 to 4.03 Å", "Pd": "9 La (6 at 2.99 to 3.13 and 3 at 3.62 to 3.84 Å)"}, "shortest_distances_of_other_pairs_Å": {"Pd–Pd": 3.97}, "lowest_mixture_of_other_formulas": [{"formula": "La7Pd3", "space_group": "P6_3mc", "share_of_atoms": 0.833, "formation_energy_eV_per_atom": -0.534, "structure_is_from": "the Materials Project"}, {"formula": "La", "share_of_atoms": 0.167}], "energy_above_that_mixture_meV_per_atom": 23}, "notes_on_the_results": {"notes": ["The formation energy is relative to double hcp La and fcc Pd (ferromagnetic in r²SCAN, unlike the real metal; the moments lower that metal by about 10 meV per Pd atom).", "Another structure of this formula, one built by analogy with a form of La₃Ni, in space group Pnma, lies 15 meV per atom below the crystal. That structure has a formation energy of −0.437 eV per atom and 32.2 Å³ per atom, and is listed with 16 atoms in its primitive cell. On its own mesh of k-points, that structure's gap is zero in r²SCAN.", "DFT often gives a metal weak moments that the real one lacks, so this one's may not be real."]}, "run_times": {"relaxation_and_ground_state": ["The learned potential PET-MAD, first guess at the structure, which DFT may not use (8 atoms): 14 s on 4 vCPUs (Intel Xeon).", "r²SCAN single point, 10 runs (8 atoms): from 12 s (144 k-points, light settings) to 1.9 min (144 k-points, spin-polarised, light settings) on 4 vCPUs, summing to 8.6 min.", "r²SCAN single point, 2 runs (8 atoms, spin-polarised): 35 s (144 k-points, light settings) and 35 s (432 k-points) on 16 vCPUs (AMD EPYC).", "r²SCAN relaxation, 2 runs (8 atoms, 180 k-points): 14 s (5 steps) and 59 s (spin-polarised, 6 steps) on 16 vCPUs (Intel Xeon).", "r²SCAN single point with band energies (8 atoms, 432 k-points, bands at 168 k-points, spin-polarised): 62 s on 16 vCPUs (Intel Xeon).", "Together these used 90 vCPU-minutes."]}}